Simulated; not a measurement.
{"formula": "CsAgCdBr4", "space_group": "P2_1/m", "property": "relaxed structure and formation energy", "method": {"name": "r²SCAN+rVV10", "program": "dft"}, "notes": ["A learned potential took the relaxation's first steps, and DFT finished it. No distortion of lower symmetry was looked for, except any that an order of spins or orbitals brings, so the crystal may be unstable against one.", "The hull is built from a list of measured and predicted phases of these elements, in the same method. Most of those were relaxed by a learned potential and then loosely by DFT, which in a few left the potential's cell as it was.", "In our tests the cohesive energies of 22 transition metals missed by 0.4 eV per atom on average, and a compound carries its elements' errors in proportion.", "A label such as Br1 counts that element's sites, in the structure's order.", "The formation energy is relative to bcc Cs, fcc Ag, hcp Cd and solid Br₂.", "Our list of phases has no other structure of this formula, so none was compared.", "r²SCAN+rVV10 puts Cu's and Ag's filled d levels too high, so such a compound's gap is typically 1 to 2 eV too narrow, and can close."], "values": {"formation_energy_eV_per_atom": -1.135, "energy_above_hull_meV_per_atom": 59, "cohesive_energy_eV_per_atom": 2.74, "band_gap_eV": 2.52, "gap_is_direct": false, "least_direct_gap_eV": 2.55, "density_g_per_cm3": 4.81, "volume_Å3_per_atom": 33.19, "magnetic_order": "none", "dimensions_of_bonding": 3, "is_polar": false, "nearest_neighbours_Å": {"Cd–Br": 2.56, "Ag–Br": 2.68, "Cs–Br": 3.52}, "neighbours": {"Cs": "9 Br at 3.52 to 3.88 Å", "Ag": "5 Br (1 at 2.68, 2 at 2.83 and 2 at 2.88 Å) and 1 Cd at 3.14 Å", "Cd": "4 Br (1 at 2.56, 1 at 2.59 and 2 at 2.66 Å) and 1 Ag at 3.14 Å [CdBr₄ tetrahedron, angles 92 to 118°]", "Br1": "1 Cd at 2.56 Å, 1 Ag at 2.68 Å (Cd–Br–Ag 104°) and 1 Cs at 3.52 Å", "Br2": "1 Cd at 2.59 Å and 4 Cs (1 at 3.56, 1 at 3.68 and 2 at 3.81 Å)", "Br3": "1 Cd at 2.66 Å, 2 Ag at 2.83 and 2.88 Å and 2 Cs at 3.81 and 3.88 Å"}, "lowest_mixture_of_other_formulas": [{"formula": "CsCdBr3", "space_group": "P6_3/mmc", "share_of_atoms": 0.714, "formation_energy_eV_per_atom": -1.498, "structure_is_from": "the Materials Project"}, {"formula": "AgBr", "space_group": "Fm-3m", "share_of_atoms": 0.286, "formation_energy_eV_per_atom": -0.436, "structure_is_from": "the Materials Project"}], "energy_above_that_mixture_meV_per_atom": 59}, "structure": {"cell": {"a": 6.621, "b": 7.529, "c": 9.681, "beta": 105.66}, "sites": [["Cs", "2e", 0.2406, 0.25, 0.0618], ["Ag", "2e", 0.1387, 0.25, 0.511], ["Cd", "2e", 0.7823, 0.25, 0.6685], ["Br", "2e", 0.4959, 0.25, 0.4309], ["Br", "2e", 0.6684, 0.25, 0.9042], ["Br", "4f", 0.0719, -0.0045, 0.7096]], "relaxed_in": "r²SCAN+rVV10", "before_relaxation": {"source": "a calculated one from the Alexandria database", "space_group": "P2_1/m", "cell": {"a": 7.002, "b": 7.862, "c": 9.781, "beta": 104.16}, "sites": [["Cs", "2e", 0.241, 0.25, 0.0586], ["Ag", "2e", 0.1348, 0.25, 0.5095], ["Cd", "2e", 0.769, 0.25, 0.6716], ["Br", "2e", 0.4892, 0.25, 0.4427], ["Br", "2e", 0.6805, 0.25, 0.9173], ["Br", "4f", 0.0436, 0.0026, 0.7021]]}}, "notes_on_the_results": {"notes": ["Through its 5 Br, Ag shares edges with 2 Ag and 1 Cd, and corners with 3 Cd. Through its 4 Br, Cd shares an edge with 1 Ag, and corners with 3 Ag. That count leaves out Cs.", "No moments survive from a start with parallel spins.", "The band gap is indirect, from the zone-boundary point k = (0, 0, 0.5) to Γ. The least direct gap lies at Γ. Here k is in the reciprocal axes of the conventional cell."], "on_the_method": {"known_error": "On compounds with a large volume per atom in our tests, it missed measured formation enthalpies by 0.06 eV per atom and volumes by 1.7% on average. Its competing phases and elements may have used any of our builds. Put on one zero, their energies agreed within 0.13 meV per atom in nine of ten, but about one magnetic run in fifty ended in another state."}}, "run_times": {"relaxation_and_ground_state": ["The learned potential PET-MAD, first guess at the structure, which DFT may not use (14 atoms): 10 s on 4 vCPUs (AMD EPYC).", "r²SCAN+rVV10 single point (14 atoms, 24 k-points, spin-polarised): 28 s on 4 vCPUs (Intel Xeon).", "r²SCAN+rVV10 single point (14 atoms, 90 k-points): 14 s on 16 vCPUs (Intel Xeon).", "r²SCAN+rVV10 relaxation (14 atoms, 24 k-points, 7 steps): 21 s on 16 vCPUs (Intel Xeon).", "r²SCAN+rVV10 single point with band energies (14 atoms, 24 k-points, bands at 76 k-points): 14 s on 16 vCPUs (Intel Xeon).", "r²SCAN+rVV10 single point with band energies (14 atoms, 24 k-points, bands at 10 k-points): 26 s on 4 vCPUs (Intel Xeon).", "Together these used 17 vCPU-minutes."]}}